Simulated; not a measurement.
{"material": "amorphous Zn₇₂Si₂₈ oxide", "family": "amorphous oxide semiconductors", "design": {"base": "Zn", "second": "Si", "second_percent": 28, "third": null, "third_percent": 0, "fourth": null, "fourth_percent": 0}, "nominal_atomic_percent": {"O": 56.14, "Si": 12.28, "Zn": 31.58}, "method": "One cell of this glass, which learned potentials quenched from the melt and DFT then relaxed. One cell's values scatter about the glass's. Springs kept the hot anions from pairing. So fast a quench leaves more disorder than a real glass has, and the composition may really crystallise or unmix. VASP then calculated the cells in r²SCAN+rVV10 at one k-point, without spin. A cell counts as relaxed if no force is over 0.15 eV/Å. A learned potential proposes how the ions follow a strain or a field, and directions in which it slides are pinned. That can leave one cell's modulus a fifth too high. The moduli are Voigt's averages, an upper bound. Neighbours are counted within 1.32 times the cation's usual distance to its three nearest anions, and their means are over the cations. The mean bond length averages each kind of bond's median. The formation energy is from the elements' crystals and molecules, whose runs had their own cutoff and k-meshes, with no correction. The electrons' responses are plain r²SCAN's. The spectrum is of independent electrons on a finer mesh, with the empty bands raised by HSE06's shift. Tauc's line is fitted where α is 30,000 to 200,000 per cm, and no gap is given where it ends well below the cells' lowest transitions. The index is at 633 nm, from ε∞ in a finite field, with that spectrum's dispersion.", "check_against_measurements": {"summary": "Against measurements on dense films and bulk glasses of oxides and oxynitrides, this method's mean error, and its root-mean-square error in a change, were: density 1% low and 5% (45 cases); Young's modulus 18% low and 21% (29 cases); index 1% high and 3% (34 cases); dielectric constant κ 3% low and 37% (76 cases); Tauc gap 13% low and 23% (31 cases, and 1 with no value). Over amorphous materials of all sorts, they were 1% high and 2% for 50 bond lengths, and 1% high and 13% for 53 coordination numbers. No formation energy or thermal conductivity was compared.", "properties": {"density": {"bar": "met", "least_change_taken_as_resolved": "12%"}, "Young's modulus": {"bar": "missed, with an error in a change of 21% (23% among films), against a bar of 11% and 64% for predicting no change", "least_change_taken_as_resolved": "26%"}, "refractive index": {"bar": "missed, with an error in a change of 4.1% among films, against a bar of 3.5% and 19% for predicting no change", "least_change_taken_as_resolved": "7%"}, "dielectric constant κ": {"bar": "missed, with an error in a change of 37% (45% among films), against a bar of 15% and 90% for predicting no change", "least_change_taken_as_resolved": "57%"}, "mean bond length": {"bar": "missed, with an error in a change of 2.7% among films, against a bar of 2% and 22% for predicting no change", "least_change_taken_as_resolved": "4%"}, "mean coordination number": {"bar": "missed, with an error in a change of 13% (15% among films), against a bar of 10% and 69% for predicting no change", "least_change_taken_as_resolved": "17%"}}}, "atoms_in_the_cell": {"O": 55, "Si": 12, "Zn": 31}, "density_g_per_cm3": 4.501, "youngs_modulus_gpa": 83.468, "mean_coordination": 4.14, "mean_bond_length_angstrom": 1.889, "formation_energy_ev_per_atom": -2.087, "bulk_modulus_gpa": 94.04, "shear_modulus_gpa": 30.867, "failures": [], "structure_from_the_learned_potential": {"cubic_cell_side_angstrom": 10.645, "positions_angstrom": {"O": [[6.573, 8.848, 1.306], [9.941, 2.083, 2.652], [5.344, 5.106, 8.071], [1.334, 2.87, 9.875], [8.99, 8.863, 5.538], [6.086, 4.279, 4.794], [10.1, 0.747, 5.608], [8.209, 4.338, 6.491], [5.832, 7.165, 9.825], [8.259, 7.598, 7.832], [3.381, 6.516, 9.538], [6.822, 3.026, 2.636], [0.227, 9.791, 3.298], [8.808, 0.894, 0.51], [6.193, 1.893, 7.721], [2.571, 10.026, 9.571], [0.883, 8.728, 0.599], [7.112, 6.899, 5.605], [8.331, 6.033, 10.362], [2.674, 7.864, 4.267], [5.915, 8.534, 3.75], [8.962, 4.972, 3.917], [9.443, 4.448, 8.795], [4.135, 0.433, 6.685], [3.816, 2.235, 9.121], [3.912, 3.116, 2.298], [2.753, 4.687, 4.156], [7.346, 3.394, 10.285], [1.982, 6.495, 6.382], [3.622, 10.561, 3.236], [4.953, 4.674, 10.523], [9.727, 6.367, 6.028], [7.766, 2.108, 5.089], [5.318, 1.727, 4.276], [8.038, 9.78, 9.569], [6.616, 10.154, 6.408], [6.269, 5.962, 2.142], [1.758, 1.505, 7.62], [5.388, 0.979, 0.657], [2.271, 4.085, 7.755], [7.768, 10.393, 3.232], [5.45, 10.144, 8.755], [4.153, 8.058, 6.514], [0.068, 3.873, 5.552], [0.699, 6.403, 9.504], [1.712, 9.149, 6.351], [8.989, 1.429, 8.393], [3.461, 7.365, 1.728], [0.71, 6.459, 2.132], [1.393, 0.626, 0.987], [8.49, 7.887, 2.705], [10.644, 10.496, 9.468], [9.611, 3.995, 0.758], [2.114, 2.056, 4.056], [1.346, 3.784, 2.187]], "Si": [[4.884, 5.878, 9.432], [8.543, 7.488, 6.227], [8.571, 4.421, 10.156], [9.396, 4.835, 5.506], [2.582, 3.397, 3.159], [2.688, 7.877, 5.886], [9.091, 0.352, 9.62], [6.532, 2.791, 4.259], [5.623, 0.394, 7.383], [2.358, 2.683, 8.598], [1.226, 10.109, 10.496], [7.197, 8.935, 2.827]], "Zn": [[1.806, 0.15, 2.829], [4.012, 8.703, 3.1], [5.458, 4.207, 1.666], [1.983, 7.107, 0.337], [7.805, 6.804, 1.272], [6.747, 8.535, 8.78], [5.221, 7.323, 1.051], [2.162, 6.116, 8.198], [2.389, 6.323, 3.119], [10.552, 8.15, 2.333], [7.91, 2.527, 7.093], [10.58, 1.296, 7.36], [8.278, 2.581, 1.498], [0.54, 4.526, 9.68], [4.823, 1.324, 2.405], [2.603, 10.318, 7.625], [7.086, 5.74, 3.856], [10.613, 2.221, 4.441], [0.151, 9.567, 5.274], [0.589, 2.412, 1.041], [1.898, 4.579, 5.89], [10.323, 4.859, 2.466], [5.583, 3.174, 9.25], [5.77, 8.503, 5.686], [8.106, 0.141, 5.232], [9.47, 0.253, 2.457], [3.662, 1.033, 4.95], [6.797, 10.502, 0.246], [9.538, 6.62, 8.861], [4.13, 0.474, 9.987], [6.387, 5.147, 6.528]]}}, "structure_relaxed_by_dft": {"cubic_cell_side_angstrom": 10.617, "positions_angstrom": {"O": [[6.542, 8.832, 1.291], [9.917, 2.07, 2.643], [5.315, 5.084, 8.046], [1.312, 2.848, 9.838], [8.959, 8.848, 5.498], [6.057, 4.279, 4.772], [10.073, 0.746, 5.607], [8.171, 4.348, 6.481], [5.82, 7.142, 9.791], [8.238, 7.586, 7.798], [3.365, 6.493, 9.534], [6.812, 3.025, 2.629], [0.231, 9.765, 3.294], [8.828, 0.886, 0.511], [6.181, 1.891, 7.713], [2.575, 9.969, 9.564], [0.841, 8.702, 0.602], [7.082, 6.887, 5.582], [8.305, 6.005, 10.314], [2.645, 7.851, 4.254], [5.893, 8.525, 3.74], [8.934, 4.963, 3.902], [9.431, 4.413, 8.754], [4.133, 0.418, 6.671], [3.805, 2.222, 9.113], [3.912, 3.092, 2.294], [2.756, 4.665, 4.151], [7.33, 3.359, 10.25], [1.964, 6.474, 6.36], [3.615, 10.537, 3.232], [4.939, 4.655, 10.505], [9.705, 6.358, 6.0], [7.77, 2.125, 5.08], [5.324, 1.713, 4.286], [8.036, 9.741, 9.539], [6.618, 10.125, 6.412], [6.253, 5.963, 2.128], [1.772, 1.498, 7.585], [5.392, 1.017, 0.648], [2.281, 4.081, 7.737], [7.743, 10.388, 3.215], [5.443, 10.115, 8.755], [4.139, 8.032, 6.504], [0.061, 3.855, 5.55], [0.689, 6.395, 9.469], [1.703, 9.126, 6.35], [8.961, 1.434, 8.373], [3.442, 7.354, 1.723], [0.71, 6.436, 2.124], [1.404, 0.622, 0.982], [8.467, 7.878, 2.68], [0.018, 10.47, 9.419], [9.594, 3.98, 0.747], [2.102, 2.043, 4.05], [1.351, 3.775, 2.167]], "Si": [[4.867, 5.854, 9.409], [8.515, 7.475, 6.194], [8.551, 4.394, 10.113], [9.365, 4.824, 5.492], [2.578, 3.379, 3.146], [2.671, 7.856, 5.873], [9.081, 0.348, 9.587], [6.526, 2.792, 4.252], [5.616, 0.392, 7.379], [2.354, 2.675, 8.574], [1.22, 10.073, 10.471], [7.173, 8.927, 2.814]], "Zn": [[1.794, 0.173, 2.838], [3.989, 8.683, 3.097], [5.437, 4.201, 1.678], [1.955, 7.084, 0.346], [7.772, 6.807, 1.232], [6.733, 8.503, 8.742], [5.19, 7.314, 1.035], [2.16, 6.104, 8.176], [2.391, 6.293, 3.113], [10.514, 8.122, 2.339], [7.896, 2.539, 7.092], [10.562, 1.319, 7.347], [8.253, 2.552, 1.497], [0.546, 4.523, 9.681], [4.836, 1.303, 2.41], [2.611, 10.279, 7.622], [7.061, 5.745, 3.84], [10.567, 2.215, 4.434], [0.154, 9.546, 5.266], [0.571, 2.396, 1.031], [1.891, 4.556, 5.877], [10.293, 4.835, 2.458], [5.573, 3.135, 9.262], [5.751, 8.497, 5.673], [8.093, 0.151, 5.221], [9.455, 0.231, 2.428], [3.658, 1.035, 4.944], [6.751, 10.464, 0.197], [9.51, 6.596, 8.813], [4.098, 0.474, 9.997], [6.337, 5.141, 6.504]]}}, "run_times": ["melt and quench on the learned potential PET-MAD-S 1.6 (with VASP's single points, to correct its pressure), 6 runs (98 atoms): 1,874 to 4,001 s each on 16 vCPUs (AMD EPYC, Intel Xeon).", "r²SCAN+rVV10 relaxation in VASP, 6 runs (98 atoms): 476 to 3,653 s each on 16 vCPUs (AMD EPYC, Intel Xeon).", "r²SCAN response to a field in VASP, 4 runs (98 atoms): 990 to 1,959 s each on 16 vCPUs (AMD EPYC, Intel Xeon).", "r²SCAN+rVV10 force constants in VASP, 4 runs (98 atoms): 612 to 1,071 s each on 16 vCPUs (AMD EPYC, Intel Xeon).", "r²SCAN+rVV10 elastic constants in VASP, 6 runs (98 atoms): 1,049 to 3,319 s each on 16 vCPUs (AMD EPYC, Intel Xeon).", "HSE06 levels in VASP, 4 runs (98 atoms): 133 to 239 s each on 16 vCPUs (AMD EPYC, Intel Xeon).", "r²SCAN optical spectrum in VASP, 4 runs (98 atoms): 945 to 1,670 s each on 16 vCPUs (AMD EPYC)."]}